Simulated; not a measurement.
{"formula": "InTeBr", "space_group": "P2_1/c", "property": "electric field gradients and quadrupole couplings", "method": {"name": "r²SCAN+rVV10", "program": "dft", "known_error": "In our tests on 74 crystals, 83 quadrupole couplings of various elements lay typically 10% from the measured ones, and within 25% four times in five, though small ones can be far off."}, "notes": ["The gradients are for atoms at rest. Vzz is the tensor's principal value of largest size. A coupling is the size of eQVzz/h, for the isotope's tabulated quadrupole moment Q (Stone, IAEA, INDC(NDS)-0833, 2021).", "Spin–orbit coupling is left out, which can move the gradients at and beside In and Te. In our tests it moved some heavy elements' by next to nothing, and Bi's in Bi₂Se₃ by over half.", "The remaining notes are on the crystal's structure and ground state.", "The gap in r²SCAN+rVV10 is typically 20 to 30% too narrow, by our tests.", "With spin–orbit coupling a gap in r²SCAN+rVV10 is usually too narrow, so it needn't be nearer the real one than the gap without."], "structure": {"cell": {"a": 7.361, "b": 7.608, "c": 8.395, "beta": 117.54}, "sites": [["In", "4e", 0.0223, 0.2001, 0.382], ["Te", "4e", 0.2208, 0.6294, 0.9419], ["Br", "4e", 0.3168, 0.0994, 0.0828]], "relaxed_in": "r²SCAN+rVV10", "starting_structure": "a measured one from the Crystallography Open Database"}, "values": {"sites": {"In": {"Vzz_1e21_V_per_m2": -5.48, "asymmetry": 0.44, "isotope": "115In", "quadrupole_coupling_size_MHz": 102, "highest_NQR_line_MHz": 16.8}, "Te": {"Vzz_1e21_V_per_m2": -17.1, "asymmetry": 0.54}, "Br": {"Vzz_1e21_V_per_m2": 31.6, "asymmetry": 0.02, "Vzz_axis": "towards a neighbouring In", "isotope": "79Br", "quadrupole_coupling_size_MHz": 236, "highest_NQR_line_MHz": 118}}}, "ground_state": {"method": "r²SCAN+rVV10", "program": "dft", "energy_above_hull_meV_per_atom": 0, "magnetic_order": "none"}, "notes_on_the_results": {"notes": ["Among the atoms of Br, Vzz lies along 2 different directions.", "By Löwdin's projections, Br's p orbital along the axis of Vzz holds 1.61 electrons, and the two across it 1.90 each on average. These counts move charge from anions to cations, so they compare only between sites with like neighbours, and to about 0.03 electron. In our tests such counts followed large changes of a gradient, but not always those of about 10%."]}, "run_times": {"this_property": ["r²SCAN+rVV10 single point with electric field gradients (12 atoms, 96 k-points): 10 s on 16 vCPUs (AMD EPYC).", "r²SCAN+rVV10 single point (12 atoms, 96 k-points): 14 s on 16 vCPUs (AMD EPYC).", "Together these used 6.4 vCPU-minutes."]}}